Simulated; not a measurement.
{"formula": "Cs2NbI2Br4", "space_group": "I4/mmm", "property": "lattice thermal conductivity", "of": {"temperature_K": 300}, "method": {"name": "the phonons' Boltzmann equation with three-phonon, four-phonon and isotope scattering but none by spins, and wave-like tunnelling between branches, on forces from r²SCAN+rVV10", "program": "The DFT code, phono3py 4.13 and FourPhonon 1.3, with our own scripts for the force constants", "known_error": "In our tests near 300 K, some in PBEsol, crystals that were too anharmonic for this method or had imaginary modes came out at 0.3 to 4 times the measured value."}, "notes": ["I and Br are ordered here on sites with like surroundings, over which a real sample may mix them at random. The conductivity is the ordered model's. Scattering by disorder is left out, so the disordered alloy's may be several times lower, above all where it mixes unlike masses.", "The forces are those of the ferromagnetic state that was calculated, at 0 K. Heat that the spins carry is left out, and so is their scattering of phonons. That scattering would lower the lattice's part, above all where the spins are disordered. In our test at 300 K, MnF₂, MnO and MnTe, and NiO and Fe₂O₃ with a U, came out at 0.7 to 1.4 times their measured conductivities, but Cr₂O₃ at 3.4 times.", "Wavevectors q are in the reciprocal axes of the conventional cell.", "The values leave out spin–orbit coupling.", "The remaining notes are on the crystal's structure and ground state.", "Without a U, the gap in r²SCAN+rVV10 of a compound with moments on an open d shell can be several times too narrow.", "r²SCAN+rVV10 can choose the wrong magnetic order, or give one to a crystal that really has none."], "caution": "Some of these results are doubtful; see the notes after them.", "structure": {"cell": {"a": 7.789, "c": 10.99}, "sites": [["Cs", "4d", 0, 0.5, 0.25], ["Nb", "2a", 0, 0, 0], ["I", "4e", 0, 0, 0.2569], ["Br", "8h", 0.2339, 0.2339, 0]], "relaxed_in": "r²SCAN+rVV10", "starting_structure": "a calculated one from the Alexandria database"}, "values": {"conductivity_W_per_m_K": null}, "ground_state": {"method": "r²SCAN+rVV10", "program": "dft", "energy_above_hull_meV_per_atom": 4, "magnetic_order": "ferromagnetic", "kind_of_order_is_decided_in_this_method": false}, "notes_on_the_results": {"notes": ["The conductivity isn't settled, since at 300 K the calculated widths of its phonons are on average 14.9% of their frequencies, and we trust this perturbation theory only up to 8%. Without four-phonon scattering, whose calculated rates are unsure once they are so high, the mean width would be 6.5%. The fitted force constants give no imaginary phonon.", "The solution itself came to 0.26 W/(m K), as a mean over directions. That and the figures below may be far off, and count as no values. In our tests, crystals that were too anharmonic mostly came out at 0.4 to 0.9 times their measured conductivities, but CuI at 4 times. The force constants were fitted to the forces in 86 randomly displaced supercells, without the long-range forces of Born charges, for which the crystal's gap in r²SCAN+rVV10 is too narrow.", "By direction, the solution came to 0.27 W/(m K) in the plane of a and b, and 0.23 along c.", "The heat capacity is 1.09 MJ/(m³ K). In displacements as large as classical thermal motion's, the cubic forces are 26% of the harmonic ones. The strongest bonds set that figure, which says little of a loosely held atom. Over all the modes, most of which carry little heat, the phonons' widths are on average 14.9% of their frequencies, and would be 6.5% without four-phonon scattering. Four-phonon collisions make 34% of the scattering of those that carry the heat.", "Half of the heat is carried by phonons below 24 cm⁻¹, and nine tenths below 152, in a spectrum that reaches 245 and whose widest gap runs from 158 to 181. Half is carried by free paths of over 2.6 nm, in modes that hold 2.0% of the heat capacity. Half is carried by phonons that are faster than 1.2 km/s, and half by those that live longer than 2.1 ps. These medians follow whichever modes still carry the heat, so more scattering can raise them.", "By frequency, in steps of 25 cm⁻¹ from zero, the shares of the heat are 51, 23, 6, 2, 2, 5, 1, 4 and 1%, with 5% above 225. By branch, counted from the lowest at each wavevector, the first 6 carry 16, 18, 24, 2, 4 and 5%, and the other 21 together 31%.", "These are the 8 modes with the largest shares of the heat on this mesh of 1,134 wavevectors, each with its number of equivalent wavevectors, its frequency, speed and lifetime, and their joint share: branch 3 at q = (1/9, 0, 0), ×4, 11 cm⁻¹, 2.3 km/s, 19 ps, 5.0%; branch 3 at q = (1/9, 0, 1/7), ×8, 16 cm⁻¹, 2.4 km/s, 9.6 ps, 4.3%; branch 3 at q = (0, 0, 1/7), ×2, 9 cm⁻¹, 2.0 km/s, 36 ps, 3.2%; branch 3 at q = (1/9, 1/9, 1/7), ×8, 18 cm⁻¹, 2.2 km/s, 8.4 ps, 2.9%; branch 3 at q = (1/9, 1/9, 0), ×4, 13 cm⁻¹, 1.9 km/s, 12 ps, 1.9%; branch 2 at q = (1/9, 0, 1/7), ×8, 7 cm⁻¹, 1.1 km/s, 16 ps, 1.6%; branch 2 at q = (1/9, 0, 0), ×4, 7 cm⁻¹, 1.6 km/s, 13 ps, 1.6%; branch 3 at q = (2/9, 1/9, 1/7), ×16, 25 cm⁻¹, 2.0 km/s, 2.6 ps, 1.4%. The modes nearest Γ also stand for the longer waves that the mesh misses, so their shares, and those of the lowest frequencies, depend on the mesh. The four-phonon rates are sampled at random, so the lifetime and share of a mode that is scattered mostly that way can be far off.", "It would be 59% higher without four-phonon scattering, the same with one isotope of each element, and the same by relaxation times, which treat every collision as resisting the flow. Tunnelling between modes gives 34% of it, or 0.09 W/(m K), which is left out of the shares of the heat above. Our own correction for the longest sound waves, which phono3py's mesh samples poorly, gives 6% of the conductivity. In grains of 100 nm, whose walls scatter every phonon, it is 0.24 W/(m K), or 92% as much. That includes 0.09 W/(m K) of tunnelling, which was calculated again with the walls' scattering added to the modes' widths. Of the heat in those grains, tunnelling aside, half is carried below 26 cm⁻¹ and nine tenths below 182, and the lowest three branches carry 54%. With tunnelling, the conductivity within such a grain is 0.26 W/(m K) along a, 0.26 along b and 0.21 along c. Tunnelling isn't calculated again for the mean values without four-phonon scattering and with one isotope of each element, but is held at 0.09 W/(m K).", "By the fitted force constants, the lowest optical mode at Γ is 23 cm⁻¹, moving the atoms mostly perpendicular to c, with 100% of its kinetic energy on Br; and the lowest mode of the waves that double the cell, at q = (1/2, 0, 1/2), is 22 cm⁻¹, with 36% of its kinetic energy on Br, 26% on I, 25% on Cs and 13% on Nb. Under 40 cm⁻¹ the fit can be off by tens of cm⁻¹, and can hide a weak instability. A mode can be low because its atoms are heavy, so these shares needn't show which atom is held most loosely.", "At 300 K its phonons are strongly damped. Heat then also shifts their frequencies, which is left out, and can change the value by a third or more.", "A separate calculation of its harmonic spectrum, by frozen waves, found no imaginary mode at its own wavevectors.", "The remaining notes are on the crystal's structure and ground state.", "The magnetic order is undecided, since the lowest states are too close to rank with confidence.", "A distortion to a lower symmetry shifts atoms by up to 0.01 Å, which is averaged out in the structure that is given."]}, "run_times": {"this_property": ["Drawing of randomly displaced supercells: 1 s on 4 vCPUs (Intel Xeon).", "r²SCAN+rVV10 single point, 90 runs (spin-polarised): from 45 s (36 atoms, 18 k-points) to 6.1 min (45 atoms, 24 k-points) on 16 vCPUs, summing to 3.7 h.", "phono3py and FourPhonon, phonon Boltzmann transport with three-phonon scattering and randomly sampled four-phonon processes, after a fit of force constants to given forces (9 atoms, 1,134 three-phonon q-points): 2.9 min on 16 vCPUs (AMD EPYC).", "Together these used 60 vCPU-hours."]}}